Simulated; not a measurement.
{"formula": "C12H11N3", "space_group": "P2_1", "property": "effective masses", "method": {"name": "r²SCAN+rVV10 without spin–orbit coupling or phonons, as the bare bands' conductivity masses, averaged over each edge's carriers at 300 K", "program": "The DFT code and BoltzTraP2 26.3.1"}, "notes": ["A carrier's mass is the harmonic mean over directions.", "The distance to the next band is the least at one k-point, among the states within 0.1 eV of the edge.", "A density-of-states mass gives the effective density of states at 300 K, and can lie under the conductivity mass where a band isn't parabolic.", "Values are capped at 50 mₑ. A heavier mass is only rough, and the interpolation's noise can make it far too light.", "Coordinates of k are in the reciprocal axes of the conventional cell.", "The remaining notes are on the crystal's structure and ground state.", "In a crystal of molecules, the gap in r²SCAN+rVV10 was typically 35 to 45% narrower than by G₀W₀ in our tests."], "caution": "Some of these results are doubtful; see the notes after them.", "structure": {"cell": {"a": 9.625, "b": 5.086, "c": 11.063, "beta": 116.44}, "sites": [["C", "2a", 0.1234, -0.0104, 0.1821], ["C", "2a", 0.1392, 0.8561, 0.6857], ["C", "2a", 0.1445, 0.9634, 0.0662], ["C", "2a", 0.1479, 0.8967, 0.565], ["C", "2a", 0.2032, 0.1861, 0.2751], ["C", "2a", 0.2261, 0.6585, 0.7734], ["C", "2a", 0.2445, 0.1298, 0.0434], ["C", "2a", 0.2446, 0.7372, 0.533], ["C", "2a", 0.3042, 0.3534, 0.2543], ["C", "2a", 0.3253, 0.3242, 0.138], ["C", "2a", 0.3244, 0.5, 0.7419], ["C", "2a", 0.3322, 0.5401, 0.6198], ["H", "2a", 0.0447, 0.8593, 0.1991], ["H", "2a", 0.0637, 0.9785, 0.7112], ["H", "2a", 0.0789, 1.0499, 0.4966], ["H", "2a", 0.0817, 0.8127, -0.0072], ["H", "2a", 0.187, 0.2108, 0.3653], ["H", "2a", 0.2183, 0.6249, 0.867], ["H", "2a", 0.2521, 0.7678, 0.439], ["H", "2a", 0.2628, 0.1099, 0.954], ["H", "2a", 0.367, 0.5052, 0.3264], ["H", "2a", 0.4081, 0.4178, 0.5952], ["H", "2a", 0.4407, 0.4514, 0.0269], ["N", "2a", 0.4111, 0.3092, 0.8384], ["N", "2a", 0.426, 0.4857, 0.1122], ["N", "2a", 0.4949, 0.1697, 0.8016]], "relaxed_in": "r²SCAN+rVV10", "starting_structure": "a measured one from the Crystallography Open Database"}, "values": {"electron_mass_mₑ": 17, "electron_masses_by_direction_mₑ": {"along b": 12, "at 8° from the normal to the bc plane": 16, "at 8° from c": 37}, "electron_density_of_states_mass_mₑ": 10, "effective_density_of_conduction_states_at_300_K_per_cm3": 8.1e+20, "conduction_bottom_at": "Γ", "distance_to_the_next_conduction_band_eV": 0.0, "hole_mass_mₑ": 13, "hole_masses_by_direction_mₑ": {"at 6° from the normal to the bc plane": 6.5, "along b": 18, "at 6° from c": "over 50"}, "hole_density_of_states_mass_mₑ": 19, "effective_density_of_valence_states_at_300_K_per_cm3": 2e+21, "valence_top_at": "near k = (0.46, 0.41, 0.02)", "distance_to_the_next_valence_band_eV": 0.0}, "ground_state": {"method": "r²SCAN+rVV10", "program": "dft", "energy_above_hull_meV_per_atom": 244, "magnetic_order": "none"}, "notes_on_the_results": {"notes": ["Holes, whose edge lies at a point near k = (0.46, 0.41, 0.02): 6.49 mₑ at 6° from the normal to the bc plane, 18.3 along b and 63 at 6° from c, with a harmonic mean of 13.4. Their density-of-states mass, with all bands and valleys, is 18.6 mₑ. At the edge's own wavevector, the next band lies 0.04 eV lower. Among the states within 0.1 eV of the edge, that vertical distance falls to zero.", "HSE06 puts the valence top at zone-boundary point k = (0.5, 0, 0), so the holes' masses may differ from these.", "The remaining notes are on the crystal's structure and ground state.", "Its volume ends 7% smaller than in the measured structure from which it began. The calculation leaves out thermal and zero-point expansion."], "on_the_method": {"known_error": "We have no test on crystals of molecules or on bands as narrow as its electrons' and holes', whose masses depend strongly on the functional, and whose real carriers often hop as small polarons."}}, "run_times": {"this_property": ["r²SCAN+rVV10 single point with band energies, 6 runs (52 atoms, 24 k-points): from 6 s (bands at 1 k-point) to 2.8 min (bands at 320 k-points) on 16 vCPUs, summing to 5.4 min.", "BoltzTraP2, band interpolation and Boltzmann transport (52 atoms, 4 bands, 351 irreducible k-points): 5 s on 4 vCPUs (AMD EPYC).", "Together these used 86 vCPU-minutes."]}}